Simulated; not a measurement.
{"material": "A free film of polar orthorhombic (Pca2₁) Hf0.5Zr0.5O2 with (110) faces, 8 layers of cations thick, at +3% biaxial strain, bare", "series": ["A free film of polar orthorhombic (Pca2₁) Hf0.5Zr0.5O2 with (110) faces, 8 layers of cations thick, bare. What changes is the strain.", "A free film of a compound in the phase polar orthorhombic (Pca2₁) with (110) faces, 8 layers of cations thick, at +3% biaxial strain, bare. What changes is the compound.", "A free film of Hf0.5Zr0.5O2 with faces that come from the fluorite cube's {110}, 8 layers of cations thick, at +3% biaxial strain, bare. What changes is the phase and its face."], "method": "Plane-wave PAW DFT in VASP 6.6.1, with static nuclei and a 600 eV cutoff, on a neutral periodic film of Zr8Hf8O32 with 14 Å of vacuum and a dipole correction. It was cut from the crystal's r²SCAN+rVV10 structure (indexed on a cell of 5.249, 5.038 and 5.061 Å at 90.0°, 90.0° and 90.0°), with a face of 5.212 × 7.493 Å at 90.0°. Hf and Zr fill alternate planes, which cross the film. Energies are on a 2×1 k-mesh that is shifted off Γ. Levels are on a 2×2 one with Γ, which can miss a band's edge, and so are HSE06's energies, as differences from r²SCAN+rVV10's. One-shot HSE06 is HSE06's energy and levels on r²SCAN+rVV10's orbitals, without self-consistency. There is no vibrational energy, substrate or electrode. The learned potential PET-MAD, with an electrostatic term of ours, relaxed 242 arrangements of a face on 1 cut between the layers of cations, with the inside held, and then 21 whole films. It also relaxed 7 starts made from the forms that like films take at another thickness or strain, in a smaller cell or in a like compound, or from its own with Hf and Zr exchanged. With steps from PET-MAD, r²SCAN+rVV10 relaxed 3 structures, and this is the lowest that keeps the phase. The others ended +0.08 and +0.08 eV from it. No larger cell was searched, and no other phase unless this film or a like one fell into it. Every atom was free, with no symmetry. The other functionals' values are single points on that structure and on its crystal's. By our own marks, a film keeps its phase if at most a twentieth of its middle layers' bonds break, as few are new, and as vectors they lie within 0.35 Å of the crystal's on average. A bond that moves by over 1.2 Å counts as broken.", "known_errors": ["r²SCAN+rVV10's bare surface energies, as means over Wulff shapes, against 17 measured on oxides, nearly all by calorimetry on powders: 28% off on average (our mark is 25%), and 7 are too large in size; the changes between them are 79% off (mark 50%), and 37 of 49 go the right way. This missed our marks. The measurements disagree too: monoclinic ZrO2 has 3.45 J/m² by its heat of solution (Radha et al., 2009), and 1.93 by that of adsorbing water (Drazin and Castro, 2015).", "r²SCAN+rVV10's shifts of the outer atoms, against 18 from diffraction on TiO2, Al2O3, MgO and ZnO: 64% off on average (our mark is 40%), and 12 are too large in size; 16 of 18 have the right sign. This missed our marks.", "The crystals' ionisation energies in HSE06, one-shot or self-consistent, against 9 from photoemission on oxides and GaN: 7% off on average (our mark is 10%), and 3 are too large in size; the changes between them are 71% off (mark 50%), and 24 of 27 go the right way. This missed our marks.", "A search with twice the effort, from another seed, found a lower form, by over 0.02 J/m², in 0 of 40 bare films that keep their phase. The largest gain was 0.00 J/m², or 0% of their mean surface energy.", "The records give the forms so found, but a film with no such start may have missed as much.", "In PBEsol, Quantum ESPRESSO's energies for each area differ from VASP's by 1.1% on average, in 82 of our bare films.", "On average over the 306 of our bare Hf0.5Zr0.5O2 films that had both, one-shot HSE06 differs from self-consistent HSE06 by 0.2% in the energy for each area, +0.05 eV (+0.6%) in the ionisation energy and +0.13 eV (+2.4%) in the gap."], "thickness_at_the_crystal's_density_nm": 1.43, "r²SCAN+rVV10_phase": "Of the 78 bonds that its middle has as cut, it has broken 0, and it has made 0 new. As vectors they lie 0.10 Å from the crystal's. The coordination there is 6.6. So it keeps its phase.", "energies": {"about": "The film's energy over that of its crystal under the same strain, for the area of its two faces, so it's their mean.", "surface_energy_J_per_m2": {"r²SCAN+rVV10": 1.798, "r²SCAN": 1.572, "PBEsol": 1.45, "LDA": 1.634, "one-shot HSE06": 1.448, "HSE06": 1.445, "spread_as_percent_of_the_main_value": 20}, "the_compound's_usual_phase": "monoclinic (P2₁/c)", "the_film's_energy_over_that_phase's_crystal_meV_per_cation": {"r²SCAN+rVV10": 664.8, "r²SCAN": 597.9, "PBEsol": 577.7, "LDA": 663.5, "one-shot HSE06": 582.7, "HSE06": 582.2}, "its_own_crystal's_part_of_that_meV_per_cation": {"r²SCAN+rVV10": 116.9, "r²SCAN": 118.9, "PBEsol": 135.8, "LDA": 165.7, "one-shot HSE06": 141.5, "HSE06": 141.8}}, "r²SCAN+rVV10_stress": {"about": "The film's stress beyond its crystal's, as the mean of its two faces. It's positive where a face would shrink, and x is along the cell's first axis.", "surface_stress_N_per_m": {"xx": -2.54, "yy": 0.87, "xy": -0.02}, "the_crystal's_own_GPa": {"xx": 12.36, "yy": 10.94, "xy": 0.02}}, "r²SCAN+rVV10_polarisation": {"cations'_mean_shift_against_the_anions_along_x_y_and_the_normal_A": {"in_the_crystal": [-0.254, 0.0, 0.0], "in_the_film's_middle": [-0.262, 0.0, 0.0]}, "about_that_shift": "The film's is the crystal's, plus the mean change in each middle cation's offset from the centre of the 8 anions that are its nearest in the unstrained crystal.", "that_shift_in_the_middle_along_the_crystal's_as_percent_of_it": 103}, "levels_eV": {"the_top's_vacuum_over_the_bottom's": {"r²SCAN+rVV10": 0.0, "r²SCAN": 0.0, "PBEsol": 0.0, "LDA": 0.0, "HSE06": 0.0}, "about_the_edges": "Against the vacuum beside each face. The film's own edges are its last filled and first empty levels, wherever in the film they lie. The crystal's edges are those of the bulk, placed by the mean potential at the middle layers' cations, so they leave out surface states and confinement.", "the_film's_own_edges": {"r²SCAN+rVV10": {"top": {"ionisation_energy": 6.12, "electron_affinity": 1.93}, "bottom": {"ionisation_energy": 6.13, "electron_affinity": 1.94}, "gap": 4.19}, "one-shot HSE06": {"top": {"ionisation_energy": 6.86, "electron_affinity": 1.48}, "bottom": {"ionisation_energy": 6.87, "electron_affinity": 1.49}, "gap": 5.38}, "HSE06": {"top": {"ionisation_energy": 6.79, "electron_affinity": 1.54}, "bottom": {"ionisation_energy": 6.8, "electron_affinity": 1.54}, "gap": 5.26}}, "the_crystal's_edges": {"r²SCAN+rVV10": {"top": {"ionisation_energy": 6.17, "electron_affinity": 1.67}, "bottom": {"ionisation_energy": 6.18, "electron_affinity": 1.68}, "gap": 4.5}, "one-shot HSE06": {"top": {"ionisation_energy": 6.92, "electron_affinity": 1.17}, "bottom": {"ionisation_energy": 6.92, "electron_affinity": 1.17}, "gap": 5.75}, "HSE06": {"top": {"ionisation_energy": 6.84, "electron_affinity": 1.2}, "bottom": {"ionisation_energy": 6.85, "electron_affinity": 1.21}, "gap": 5.64}}}, "r²SCAN+rVV10_structure": {"about": "Coordinations are Hoppe's effective ones, with their weighted bond lengths. An anion's charge is Bader's, with its hydrogens'. A face's anions are those down to 1.2 Å under its outer layer of cations.", "space_group_within_0.05_A": "P2_1", "its_cut_leaves_two_like_faces": true, "the_crystal": {"coordination": 6.6, "bond_A": 2.155, "bader_charge_e": 2.68, "anions": ["4 O on 3 cations at 2.13 Å, -1.33 e", "4 O on 4 cations at 2.22 Å, -1.35 e"]}, "layers_of_cations_from_the_top": {"coordination": [5.1, 6.3, 6.7, 6.6, 6.6, 6.7, 6.3, 5.1], "bond_A": [2.076, 2.149, 2.153, 2.158, 2.158, 2.152, 2.149, 2.076], "bader_charge_e": [2.59, 2.66, 2.67, 2.68, 2.68, 2.67, 2.66, 2.59]}, "spacings_between_them_A": [1.205, 2.248, 1.41, 2.143, 1.41, 2.248, 1.205], "their_changes_from_the_crystal's_percent": [-20.7, 9.6, -7.3, 4.5, -7.3, 9.6, -20.7], "each_face's_anions_and_any_foreign_ones_inside": {"top": ["1 O on 2 cations at 2.00 Å, -1.25 e", "4 O on 3 cations at 2.14 Å, -1.32 e"], "bottom": ["1 O on 2 cations at 2.00 Å, -1.25 e", "4 O on 3 cations at 2.14 Å, -1.32 e"]}, "cell_A": [[5.212, 0.0, 0.0], [0.0, 7.493, 0.0], [0.0, 0.0, 26.8]], "fractional_positions": {"O": "0.0719 0.1491 0.7393; 0.5239 0.5459 0.7389; 0.9941 0.5283 0.7307; 0.5915 0.0253 0.7197; 0.1091 0.8167 0.6924; 0.4985 0.3163 0.6637; 0.9986 0.3036 0.6576; 0.5969 0.7131 0.6575; 0.1060 0.6232 0.6081; 0.5046 0.0252 0.6080; 0.9985 0.0025 0.6018; 0.6130 0.5068 0.5760; 0.1128 0.2962 0.5579; 0.5019 0.8018 0.5307; 0.0046 0.7744 0.5256; 0.5997 0.1825 0.5253; 0.0998 0.0959 0.4747; 0.5047 0.5040 0.4744; 0.0019 0.4766 0.4693; 0.6130 0.9822 0.4421; 0.1127 0.7716 0.4240; 0.4987 0.2759 0.3982; 0.0047 0.2533 0.3920; 0.6058 0.6553 0.3919; 0.0969 0.5652 0.3425; 0.4987 0.9751 0.3424; 0.9985 0.9621 0.3364; 0.6091 0.4619 0.3076; 0.0910 0.2532 0.2802; 0.4939 0.7503 0.2693; 0.0236 0.7326 0.2611; 0.5716 0.1297 0.2607", "Zr": "0.7518 0.7619 0.7224; 0.2520 0.0685 0.6770; 0.7465 0.2554 0.5954; 0.2521 0.5420 0.5377; 0.7521 0.7364 0.4623; 0.2465 0.0228 0.4047; 0.7521 0.2100 0.3230; 0.2517 0.5165 0.2776", "Hf": "0.7750 0.3040 0.7205; 0.2606 0.5463 0.6759; 0.7609 0.7791 0.5898; 0.2579 0.0281 0.5423; 0.7579 0.2503 0.4577; 0.2611 0.4992 0.4102; 0.7604 0.7322 0.3240; 0.2749 0.9747 0.2795"}}, "run_times": ["a crystal's r²SCAN+rVV10 relaxation in VASP, with steps from PET-MAD, 3 runs (12 atoms): 219 to 500 s each on 16 vCPUs (AMD EPYC).", "a search of the faces with the learned potential PET-MAD, 2 runs (48 atoms): 137 to 216 s each on 16 vCPUs (AMD EPYC).", "a film's r²SCAN+rVV10 relaxation in VASP, with steps from PET-MAD, 3 runs (48 atoms): 352 to 595 s each on 16 vCPUs (AMD EPYC, Intel Xeon).", "relaxations with the learned potential PET-MAD, 3 runs (48 atoms): 29 to 78 s each on 8 vCPUs (AMD EPYC, Intel Xeon).", "a film's single points in VASP, in r²SCAN+rVV10, r²SCAN, PBEsol and the LDA, with Bader's charges by critic2 (48 atoms): 864 s on 16 vCPUs (AMD EPYC).", "a film's one-shot HSE06 single point in VASP, after one in r²SCAN+rVV10 (48 atoms): 701 s on 16 vCPUs (AMD EPYC).", "a film's HSE06 single point in VASP, after one in r²SCAN+rVV10 (48 atoms): 4,641 s on 32 vCPUs (Intel Xeon).", "a crystal's single points in VASP, in r²SCAN+rVV10, r²SCAN, PBEsol and the LDA, with Bader's charges by critic2, 2 runs (12 atoms): 133 to 145 s each on 8 vCPUs (AMD EPYC).", "a crystal's one-shot HSE06 single point in VASP, after one in r²SCAN+rVV10, 4 runs (12 atoms): 177 to 280 s each on 8 vCPUs (AMD EPYC).", "a crystal's HSE06 single point in VASP, after one in r²SCAN+rVV10, 4 runs (12 atoms): 837 to 1,308 s each on 32 vCPUs (AMD EPYC, Intel Xeon).", "a crystal's single points in VASP, in r²SCAN+rVV10, r²SCAN, PBEsol and the LDA, with Bader's charges by critic2, 2 runs (12 atoms): 215 to 322 s each on 16 vCPUs (AMD EPYC)."]}